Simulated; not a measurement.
{"title": "Further dissociation, on bare W(110): first WF₆ dissociates at its bond to F; then the fragment gives F to the face; and in this step the fragment gives F to the face", "sort": "further dissociation", "process": "Steps of this sort occur in chemical vapour and atomic layer deposition. These molecules and this surface are one of many combinations that were calculated for comparison, and need not be a working process.", "equation": "WF₄* → WF₃* + F*", "notation": "A star marks what is bound to the surface.", "surface": "bare W(110), carrying the product of WF₆ → WF₅* + F*, and then of WF₅* → WF₄* + F*. Its W atom is bonded to four W of the face's own", "molecules": ["WF₆, tungsten hexafluoride"], "series": [{"series": "on several surfaces: first WF₆ dissociates at its bond to F; then the fragment gives F to the face; and in this step the fragment gives F to the face", "what_changes": "the surface", "here": "bare W(110)"}, {"series": "on bare W(110): WF₆ loses one F after another, the first as it arrives from the gas", "what_changes": "the number of ligands already lost", "here": 2}], "method": {"slab": "The slab was cut from the bulk crystal, with 4 atomic layers. The lowest 2 are held at the bulk's places. The cell has r²SCAN+rVV10's own lattice constants. For this record DFT relaxed all but the 32 held atoms of the slab's 71 (W₆₅F₆), in a periodic cell of 10.95 by 10.95 Å at 109° (1.13 nm²) that is 22.5 Å high.", "dft": "Plane-wave PAW DFT in our DFT code, with a cutoff of 570 eV (around which the plane waves fade out), a 3×3 mesh of k-points centred on Γ, Gaussian smearing of 0.2 eV and a dipole correction. Structures were converged on r²SCAN+rVV10's own forces, to 0.03 eV/Å unless a doubt says otherwise, by our optimiser, in which a learned potential only chooses the next point. Each energy is then a single point with a search for lower electronic states, magnetic ones included. The values in rev-vdW-DF2 and RPBE are such single points on r²SCAN+rVV10's structures, and not those methods' own minima or saddles. RPBE has no dispersion term, so can put a state that dispersion binds, as it does a large adsorbed molecule, far too high.", "search": "Paths were searched with the potential PET-MAD (PET-MAD-S 1.6, learned from r²SCAN without spin), with D3(BJ) added. From 12 choices of reacting atoms it relaxed 211 poses with the bonds half made, tried to climb from 29 of them to saddles, and drove the bonds from 20 other starts, and found 32 paths, repeats included. The choices were of these sorts: towards a W atom bonded to eleven W; towards a W atom bonded to one F and ten W; towards a W atom bonded to ten W; towards a W atom bonded to one F and eleven W. A second learned potential made 148 further searches for saddles. 7 of the lowest paths were then tried in DFT. The record gives one that runs downhill from the gas if there is one, and otherwise the lowest, preferring those without side reactions. Each saddle has a negative curvature in DFT, and was followed down on both sides. A lower path, or another reaction altogether, may exist.", "zero_point_terms": "They are harmonic, from the vibrations of 8 atoms at and around the reacting bonds, with all the others held. Each is for r²SCAN+rVV10's own states, and needn't suit a method whose value is between others.", "warnings": "The optimiser's points go through the program's interface for dynamics, which can warn of a trajectory's energy whenever the search jumps to an unrelated structure. A real change of electronic state at a given structure shows against its single point, and is then listed as a doubt."}, "known_errors": ["This sort of step hasn't been checked against measurements. Where 17 of our saddles' energies from the gas were set against experiments, mostly for small molecules on silicon and metals, r²SCAN+rVV10 was off by 0.38 eV on average (70% of their mean size), and too low in 16. On the same structures the error was 0.30 eV (55%) in rev-vdW-DF2, 0.28 eV (51%) in RPBE.", "In 97 random steps of this kind, searched with one potential, a second search with twice the tries found a path more than 0.1 eV lower, or one with no barrier, in 16, where barriers averaged 0.9 eV. Three slower ones hadn't ended, and neither search can find a mechanism that wasn't among its routes.", "On our structures, mostly of non-metals, VASP's single points repeated 133 of r²SCAN+rVV10's barriers to 0.008 eV on average (1% of their mean size), and 159 reaction energies to 0.012 eV (1%). A finer k-mesh moved such values by under 0.01 eV on average (under 1%), and by 0.17 eV at most.", "Energies are electronic ones, extrapolated to no smearing, with no zero-point, thermal or entropy terms and no spin–orbit coupling. They hold for this slab and coverage, and the slab's size wasn't varied for this case."], "reacting_bonds": {"site_and_mechanism": "towards a W atom bonded to one F and ten W", "bonds_to_break": ["W65–F70"], "pairs_that_the_search_drew_together": ["F70–W51"]}, "outcome": "One saddle was found on the path.", "values": [{"quantity": "barrier", "definition": "The energy of the saddle less that of the surface before the step.", "eV": {"r²SCAN+rVV10": 0.7, "rev-vdW-DF2": 0.68, "RPBE": 0.75}, "agreement": "The slab's 2 methods with dispersion span 0.02 eV, or 3% of r²SCAN+rVV10's value.", "zero_point_term_to_add_eV": {"r²SCAN+rVV10": -0.02}}, {"quantity": "reverse barrier", "definition": "The energy of the saddle less that of the path's end.", "eV": {"r²SCAN+rVV10": 0.9, "rev-vdW-DF2": 0.84, "RPBE": 0.93}, "agreement": "The slab's 2 methods with dispersion span 0.06 eV, or 7% of r²SCAN+rVV10's value.", "zero_point_term_to_add_eV": {"r²SCAN+rVV10": -0.02}}, {"quantity": "reaction energy", "definition": "The energy of the path's end less that of the surface before the step. It's negative where the step releases energy. The product is the minimum in which this path ends, and may not be the lowest.", "eV": {"r²SCAN+rVV10": -0.19, "rev-vdW-DF2": -0.17, "RPBE": -0.19}, "agreement": "The slab's 2 methods with dispersion agree on the sign, and span 0.02 eV, or 11% of r²SCAN+rVV10's value. RPBE, without dispersion, has the same sign as r²SCAN+rVV10.", "zero_point_term_to_add_eV": {"r²SCAN+rVV10": -0.01}}, {"quantity": "reaction energy to the lowest product found", "definition": "The same equation's energy, to the lowest product of a separate search over sites and conformers, which a learned potential proposed and DFT relaxed. No path to that product was calculated. This case's series take this value. Its route or site, before it relaxed: towards a W atom bonded to one F and eleven W. In it W65 is bonded to F67, F71, F68, W60, W55, W59 and W56; F70 is bonded to W50 and W49.", "eV": {"r²SCAN+rVV10": -0.31, "rev-vdW-DF2": -0.3, "RPBE": -0.31}, "agreement": "The slab's 2 methods with dispersion agree on the sign, and span 0.01 eV, or 3% of r²SCAN+rVV10's value. RPBE, without dispersion, has the same sign as r²SCAN+rVV10."}], "rate_constants": {"about": "log₁₀ of rates in s⁻¹ over one saddle at one site, by harmonic transition-state theory. Each takes its method's energies, and r²SCAN+rVV10's quantum vibrations of the atoms that the zero-point terms cover, with those under 50 cm⁻¹ raised to that. The spread is that of the methods with dispersion. It isn't the whole error, since tunnelling, other paths, anharmonic motion and the other atoms' entropy are left out. None is given where a barrier is too low for the theory, or from a molecule that the method binds by under 3kT. They haven't been checked against measurements, and aren't rates of growth or etching.", "tables": [{"of": "From the surface before the step over the saddle.", "rates": [{"celsius": 100, "log10_per_second": {"r²SCAN+rVV10": 3.5, "rev-vdW-DF2": 3.9, "RPBE": 3.0}, "spread_in_decades": 0.4}, {"celsius": 200, "log10_per_second": {"r²SCAN+rVV10": 5.5, "rev-vdW-DF2": 5.8, "RPBE": 5.1}, "spread_in_decades": 0.3}, {"celsius": 300, "log10_per_second": {"r²SCAN+rVV10": 6.8, "rev-vdW-DF2": 7.1, "RPBE": 6.5}, "spread_in_decades": 0.3}, {"celsius": 400, "log10_per_second": {"r²SCAN+rVV10": 7.7, "rev-vdW-DF2": 7.9, "RPBE": 7.4}, "spread_in_decades": 0.2}]}, {"of": "Backwards from the path's end over the saddle.", "rates": [{"celsius": 100, "log10_per_second": {"r²SCAN+rVV10": 0.8, "rev-vdW-DF2": 1.5, "RPBE": 0.3}, "spread_in_decades": 0.7}, {"celsius": 200, "log10_per_second": {"r²SCAN+rVV10": 3.4, "rev-vdW-DF2": 3.9, "RPBE": 3.0}, "spread_in_decades": 0.5}, {"celsius": 300, "log10_per_second": {"r²SCAN+rVV10": 5.0, "rev-vdW-DF2": 5.5, "RPBE": 4.7}, "spread_in_decades": 0.5}, {"celsius": 400, "log10_per_second": {"r²SCAN+rVV10": 6.2, "rev-vdW-DF2": 6.6, "RPBE": 5.9}, "spread_in_decades": 0.4}]}]}, "states": {"about": "All of these are r²SCAN+rVV10's, unless a key names another method. An atom's number is its place in the cell, and a bonded neighbour is any atom within about 1.3 times the sum of the covalent radii, which at a saddle can be a mere contact. Energies count from the surface before the step, with any arriving gas far away. An imaginary wavenumber is from DFT's curvature along a direction that the optimiser's model gave, so its size is a lower limit. A d band's centre is taken from 10 eV below the Fermi level to 5 eV above. The dipole is the whole cell's, and is positive where its positive end is on top.", "in_order": [{"state": "the surface before the step", "is": "a minimum", "energy_eV": 0.0, "lengths_Å": {"W65–F70": 1.99, "F70–W51": 3.4}, "bonded_neighbours_Å": {"W51": "F66 2.12, 10 W at 2.68 to 3.25", "W65": "F67 1.85, F71 1.98, F68 1.98, F70 1.99, W60 2.51, W55 2.88, W56 3.02, W59 3.03", "F70": "W65 1.99, W55 2.12"}, "bader_charges_e": {"W51": 0.26, "W65": 1.67, "F70": -0.7}, "work_function_eV": 5.06, "d_band_centres_from_the_fermi_level_eV": {"W51": -0.3, "W65": -0.51}, "dipole_e_Å": 0.02}, {"state": "the path's start", "is": "a minimum", "energy_eV": 0.0, "lengths_Å": {"W65–F70": 1.99, "F70–W51": 3.4}}, {"state": "the saddle", "is": "a saddle", "energy_eV": 0.7, "lengths_Å": {"W65–F70": 2.45, "F70–W51": 2.37}, "imaginary_wavenumber_per_cm": 220, "bonded_neighbours_Å": {"W51": "F66 2.13, F70 2.37, 10 W at 2.70 to 3.25", "W65": "F67 1.88, F68 1.99, F71 2.04, F70 2.45, W60 2.51, W55 2.71, W59 2.90, W56 2.94", "F70": "W55 2.12, W51 2.37, W65 2.45"}, "bader_charges_e": {"W51": 0.38, "W65": 1.4, "F70": -0.73}, "work_function_eV": 5.32, "dipole_e_Å": -0.15}, {"state": "the path's end", "is": "a minimum", "energy_eV": -0.19, "lengths_Å": {"W65–F70": 4.31, "F70–W51": 2.15}, "bonded_neighbours_Å": {"W51": "F66 2.13, F70 2.15, 10 W at 2.72 to 3.25", "W65": "F67 1.90, F68 2.01, F71 2.01, W60 2.56, W55 2.59, W59 2.88, W56 2.89", "F70": "W50 2.10, W51 2.15"}, "bader_charges_e": {"W51": 0.51, "W65": 1.27, "F70": -0.72}, "work_function_eV": 5.74, "dipole_e_Å": -0.42, "other_bonds_since_the_reactants": "W50–F70 formed, and W55–F70 parted"}]}, "structures": {"about": "Positions in Å of the reacting groups and the atoms that hold them, with the vacuum along +z. The slab is periodic in its plane, so two bonded atoms may be printed a cell apart. The minima and saddles are r²SCAN+rVV10's.", "the path's start": "W50 6.36 -2.59 12.62; W51 5.48 -0.03 12.68; W55 8.16 -0.05 12.66; W65 9.32 1.56 14.76; F70 8.14 -0.05 14.78", "the saddle": "W50 6.35 -2.60 12.60; W51 5.49 0.00 12.78; W55 8.18 -0.09 12.61; W65 9.17 1.41 14.65; F70 7.16 0.02 14.46", "the path's end": "W50 6.39 -2.58 12.69; W51 5.48 -0.02 12.74; W55 8.20 -0.01 12.59; W65 9.14 1.31 14.60; F70 5.82 -1.42 14.34"}, "run_times": ["search for the lowest product with the learned potential PET-MAD and D3(BJ), 3 runs (71 atoms): 280 to 464 s each on 16 vCPUs (AMD EPYC, Intel Xeon).", "first guesses at the step's saddles with the learned potential PET-MAD and D3(BJ), 3 runs (71 atoms): 145 to 348 s each on 16 vCPUs (AMD EPYC, Intel Xeon).", "relaxations with a learned potential, and not DFT, 3 runs (71 atoms): 20 to 52 s each on one shared H100.", "checks of the proposed structures with the learned potential PET-MAD and D3(BJ), 4 runs (71 atoms): 28 to 90 s each on 8 vCPUs (AMD EPYC, Intel Xeon).", "r²SCAN+rVV10 relaxation in our DFT code, with the learned potential PET-MAD choosing the steps, 15 runs (64 to 71 atoms): 151 to 4,256 s each on 16 vCPUs (AMD EPYC, Intel Xeon, Intel Xeon 6975P-C).", "r²SCAN+rVV10 single point in our DFT code, with a search for lower electronic states, 18 runs (64 to 71 atoms): 565 to 2,104 s each on 16 vCPUs (AMD EPYC, AMD EPYC 9755, Intel Xeon, Intel Xeon 6975P-C).", "r²SCAN+rVV10 relaxation of a molecule in our DFT code, with the learned potential PET-MAD choosing the steps (7 atoms): 19 s on 8 vCPUs (AMD EPYC).", "r²SCAN+rVV10 single point of a molecule in our DFT code, with a search for lower electronic states (7 atoms): 31 s on 8 vCPUs (AMD EPYC).", "search for the step's paths with the learned potential PET-MAD and D3(BJ) (71 atoms): 978 s on 16 vCPUs (AMD EPYC).", "searches for saddles and their ends with a learned potential, and not DFT, 3 runs (71 atoms): 24 to 55 s each on one shared H100.", "turning groups about their bonds, with no energies: 2 s on 4 vCPUs (AMD EPYC).", "r²SCAN+rVV10 search for saddles and their ends in our DFT code, with the learned potential PET-MAD choosing the steps (71 atoms): 7,084 s on 16 vCPUs (Intel Xeon).", "rev-vdW-DF2 single point in our DFT code, with a search for lower electronic states, 2 runs (71 atoms): 354 to 405 s each on 16 vCPUs (AMD EPYC).", "RPBE single point in our DFT code, with a search for lower electronic states, 2 runs (71 atoms): 524 to 881 s each on 16 vCPUs (Intel Xeon).", "rev-vdW-DF2 single points on 2 structures in our DFT code, with a search for lower electronic states (71 atoms): 712 s on 16 vCPUs (AMD EPYC).", "RPBE single points on 2 structures in our DFT code, with a search for lower electronic states (71 atoms): 685 s on 16 vCPUs (AMD EPYC).", "r²SCAN+rVV10 force constants by finite differences in our DFT code, 3 runs (71 atoms): 1,589 to 5,382 s each on 16 vCPUs (AMD EPYC, Intel Xeon)."]}